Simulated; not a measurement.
{"property": "capture of carriers at a defect's level", "host": "α-Al₂O₃", "formula": "Al2O3", "space_group": "R-3c", "defect": "Zn on a site of Al next to an interstitial H", "symbol": "Zn_Al–H_i", "level": "(+2/+1)", "series": ["Capture at the levels of Zn_Al–H_i in α-Al₂O₃", "Capture at the (+2/+1) level of Zn_Al in α-Al₂O₃, alone and with a neighbouring defect", "Capture at the (+2/+1) level of H_i in α-Al₂O₃, alone and with a neighbouring defect"], "method": "Every value is calculated by DFT, and not measured, in our plane-wave PAW DFT code. Each is under its method's name: the screened hybrid HSE06; DD-r²SCAN, which is r²SCAN with a share of 1/ε∞ = 0.322 of unscreened exact exchange; the middle-range hybrid HISS; or plain r²SCAN, whose gap is too narrow. The cell has 190 sites, on r²SCAN's lattice, with one mean-value k-point and smooth cutoffs centred on 510 eV (HSE06 and HISS) and 540 eV (DD-r²SCAN and r²SCAN). Each charge's start came from a search of many sites, shapes and spins in r²SCAN and HSE06, on an earlier build. HSE06 relaxed those starts. To find two states that a downhill path joins, one charge's structure is then given the other charge and relaxed. Each method relaxed both states at those spins, and followed each along the line through the minima, with closed shells kept unpolarised. Lower electronic states were searched for at both minima's structures, and not at the other points. The points take a looser SCF tolerance than the default, which moved a test's energy by under 0.2 meV. Where the carrier leaves its orbital on the defect, the difference of the two curves is extended as a straight line. Levels have Kumagai and Oba's correction (Phys. Rev. B 89, 195205), and count from that method's own band edges. The ions beyond the cell are added, as a second vibration that a point charge displaces, to the relaxation energies, Huang–Rhys factors, light, barriers and cross-sections. Cross-sections follow Alkauskas, Yan and Van de Walle (Phys. Rev. B 90, 075202), on each method's anharmonic curves. All take HSE06's electron–phonon coupling with the bands within 26 meV of the edge, uncorrected for the cell's charge, and a point charge's Sommerfeld factor at HSE06's harmonic mean mass. That analysis is by our own code. There is no spin–orbit coupling, dispersion term, vibrational entropy or narrowing of the gap by vibrations.", "lab_check": {"result": "This kind missed most of the marks that were set before it was compared with measurements. Only its levels passed. The figures are HSE06's, mostly for Si, Ge and GaN, and no gate oxide or silicon nitride was checked.", "levels": "Passed in HSE06 and DD-r²SCAN, and missed in the other two. 55 of 57 were found, and missed by 0.13 eV on average (10% of the gap), and by up to 0.67. DD-r²SCAN's missed by 0.13, HISS's by 0.18 and r²SCAN's by 0.28. Differences within a host missed by 0.14 eV, which is 90% of their mean size, though those over 0.2 eV had the right sign in 93% of pairs. The only three in oxides (Ga₂O₃ and ZnO) were all about 0.4 eV too shallow (34 to 71% of their depth). HSE06's gaps of GaN and AlN are 8% too narrow, and the other hybrids' 5 to 16% too wide. Oxides' gaps may be further off.", "relaxation_energies": "Missed. 20 were too large by 0.17 eV on average (53% of the measured mean), as an offset and not a factor, and the other hybrids' were larger still. In GaN about 0.07 eV of that comes from how the measured ones are defined. Changes within a host were good to 28%, and those over 0.1 eV had the right sign in 96% of pairs. Ten phonon energies were 37% too low, largely as they leave out the ions beyond the cell.", "light": "Missed. All 16 energies were too low, by 0.45 eV on average (17%; DD-r²SCAN's missed by 12% and HISS's by 11%) and by up to 1.3 in ZnO, though changes over 0.2 eV within a host all had the right sign. Ten widths in GaN were within 11% on average, but their order was unreliable.", "cross_sections": "Missed badly. 30 of 44 got a value. The 16 that release under three times their relaxation energy were off by a median factor of 10, and by up to 10⁵. The other 14 were off by a median factor of about 6,000, and by up to 10¹⁰ or more, nearly all too low, as were all 7 at attractive centres.", "barriers": "Missed. The cross-sections' own had a value for only 11, which missed by 0.02 eV on average, or as much as their size. Of the 16 classical barriers on the curves, 8 were under 0.1 eV, and the rest were 0.12 to 2.3 eV. So a high barrier or a small cross-section here doesn't show that the real capture is slow."}, "known_error": "A random sample, of 69 levels of 25 defects, was repeated in HSE06 in a cell about twice as large, at one k-point. In gaps over 2 eV the levels moved by 0.3% of the gap on average, the relaxation energies by 1.5% of their mean and the barriers by 5% of theirs. In narrower gaps those were 1.3%, 7% and 27%, the last mostly in a few cases. Cross-sections typically moved under twofold, but at worst by over 10⁵ (in Ge). By the later, fuller set of those repeats, about one in nine distances between the minima, and one in seven Huang–Rhys factors, moved by 10% or more. Searching 26 crossings in all coordinates changed their barriers by about 20% of their mean, and lowered 5 by over 0.1 eV. In a small cell, VASP's HSE06 repeated 172 sums of the two relaxation energies to 0.3% of their mean in the wider gaps, and to 0.5% in the narrower. In one more it ended in another electronic state, and was 55% higher. A barrier that rests on an extended curve is rough. Searching 61 defects again, with three times the random moves, found a lower state at 7 of their 183 stable charges (4%).", "definitions": "Q is the mass-weighted distance along the straight line from the higher charge's minimum (x = 0) to the lower's (x = 1). A charge's relaxation energy is its energy at the other's structure above its own minimum. Its phonon energy is from the cell's curvature along Q about that minimum, and its Huang–Rhys factor counts the phonons in its relaxation. A barrier on the curves is the least classical energy at which the two states meet, with the carrier at its band's edge. Tunnelling or a crossing off the line can make a real activation energy far lower, and a repulsive centre's field adds to it. Marcus's is (released − λ)²/4λ, for the mean relaxation energy λ, where the two are within twofold. A capture is inverted if it releases more than the final charge's relaxation energy. Light's energies are vertical ones, between the level and that band's edge. They're given where they lie in the gap and both charges keep the carrier on the defect, and don't show that it glows. A width is at half height, for a Gaussian. It takes one vibration along the line for all those in the cell, and so is narrower than they would give wherever soft and stiff ones both take part. A cross-section is for direct capture by many phonons alone, into one final structure, and is the coefficient over √(3kT/m), with the density-of-states mass. It leaves out capture through excited or hydrogen-like states, other vibrations, Auger capture and light, so a real one can be far larger. The carrier is taken to be in its band, though many oxides trap holes by themselves. A host's atom between the sites, with an empty site beside it, has sometimes just swung aside by about 1 Å, with its bonds whole. A small v is a vacancy.", "notes_with_values_in_HSE06_unless_they_name_another_method": ["Some of these results are doubtful; see the notes after them."], "band_gap_eV": {"HSE06": 8.11, "DD-r²SCAN": 10.15, "HISS": 9.45, "r²SCAN": 7.15}, "level_above_valence_band_eV": {"HSE06": 0.39, "DD-r²SCAN": 1.5, "HISS": 0.92, "r²SCAN": -0.5}, "distance_between_the_minima_u½Å": {"HSE06": 6.54, "DD-r²SCAN": 6.31, "HISS": 5.82, "r²SCAN": 8.46}, "longest_move_of_an_atom_Å": {"HSE06": 0.77, "DD-r²SCAN": 0.74, "HISS": 0.68, "r²SCAN": 1.01}, "part_of_each_relaxation_energy_from_ions_beyond_the_cell_eV": 0.39, "states": [{"charge": 2, "net_spin_μB": 2, "structure_in_HSE06": "One H lies between the sites, with 1 O at 0.98 Å. One Zn lies between the sites, with 6 O at 1.86 to 2.38 Å and 1 H at 2.28 Å. A 6-fold site of Al is empty, 1.45 Å from the H and 1.24 Å from the Zn. Those two atoms are 2.28 Å apart.", "relaxation_is_a_rough_one_from_an_extended_curve_in": "HSE06, HISS and r²SCAN", "relaxation_energy_eV": {"HSE06": 1.33, "DD-r²SCAN": 1.78, "HISS": 1.76, "r²SCAN": 0.52}, "phonon_energy_meV": {"HSE06": 20, "DD-r²SCAN": 22, "HISS": 22, "r²SCAN": 17}, "Huang_Rhys_factor": {"HSE06": 50.0, "DD-r²SCAN": 66.0, "HISS": 64.0, "r²SCAN": 11.0}}, {"charge": 1, "net_spin_μB": 1, "structure_in_HSE06": "One H lies between the sites, with 1 O at 0.98 Å. One Zn lies 0.49 Å from a 6-fold site of Al, with 4 O at 1.83 to 2.22 Å and 1 H at 2.03 Å. Those two atoms are 2.03 Å apart.", "relaxation_energy_eV": {"HSE06": 1.3, "DD-r²SCAN": 1.64, "HISS": 1.66, "r²SCAN": 1.1}, "phonon_energy_meV": {"HSE06": 21, "DD-r²SCAN": 21, "HISS": 21, "r²SCAN": 26}, "Huang_Rhys_factor": {"HSE06": 47.0, "DD-r²SCAN": 63.0, "HISS": 62.0, "r²SCAN": 31.0}}], "electron_capture": {"reaction": "Zn_Al–H_i(+2) + e⁻ → Zn_Al–H_i(+1)", "centre": "attractive", "energy_released_eV": {"HSE06": 7.72, "DD-r²SCAN": 8.65, "HISS": 8.52, "r²SCAN": 7.65}, "barrier_rests_on_an_extended_curve_in": "HSE06, DD-r²SCAN and HISS", "barrier_on_the_curves_eV": {"HSE06": "over 2.5", "DD-r²SCAN": "over 2.5", "HISS": "over 2.5", "r²SCAN": "over 2.5"}, "Marcus's_barrier_eV": {"HSE06": "over 2.5", "DD-r²SCAN": "over 2.5", "HISS": "over 2.5"}, "emitted_light_eV": {"HSE06": 6.42, "DD-r²SCAN": 7.01, "HISS": 6.86, "r²SCAN": 6.55}, "its_width_at_0_K_eV": {"HSE06": 0.51, "DD-r²SCAN": 0.56, "HISS": 0.57, "r²SCAN": 0.5}, "doubts_on_the_cross_section": "In HSE06 the capture releases over three times its relaxation energy, where one vibration gives far too little, and other routes usually take over. An attractive centre often captures much faster through its hydrogen-like states.", "direct_multiphonon_cross_section_at_300_K_cm²": {"HSE06": "under 1e-24", "DD-r²SCAN": "under 1e-24", "HISS": "under 1e-24"}, "in_HSE06": {"coupling_eV_per_u½Å": 0.011, "coupling_taken_at": "Zn_Al–H_i(+2)", "Sommerfeld_factor_at_300_K": 20.0}}, "hole_capture": {"reaction": "Zn_Al–H_i(+1) + h⁺ → Zn_Al–H_i(+2)", "centre": "repulsive", "energy_released_eV": {"HSE06": 0.39, "DD-r²SCAN": 1.5, "HISS": 0.92, "r²SCAN": -0.5}, "barrier_rests_on_an_extended_curve_in": "DD-r²SCAN and r²SCAN", "barrier_on_the_curves_eV": {"DD-r²SCAN": 0.02}, "Marcus's_barrier_eV": {"HSE06": 0.16, "DD-r²SCAN": 0.01, "HISS": 0.09}, "absorbed_light_that_frees_the_carrier_eV": {"HSE06": 1.69, "DD-r²SCAN": 3.13, "HISS": 2.58, "r²SCAN": 0.6}, "direct_multiphonon_cross_section_at_300_K_cm²": {"HSE06": 1.4e-21, "DD-r²SCAN": 3.7e-18, "HISS": 7.4e-20}, "its_range_among_the_hybrids_in_decades": 3.4, "in_HSE06": {"coupling_eV_per_u½Å": 0.0074, "coupling_taken_at": "Zn_Al–H_i(+2)", "Sommerfeld_factor_at_300_K": 0.0013, "coefficient_at_300_K_cm³_per_s": 1.1e-14, "cross_section_cm²": {"150 K": "under 1e-24", "450 K": 3.5e-20}, "its_activation_energy_near_300_K_eV": 0.23}}, "agreement_between_methods": {"the_level_lies": {"in the gap's lower half": "HSE06, DD-r²SCAN and HISS", "outside the gap": "r²SCAN"}, "the_lower_barrier_on_the_curves_is": {"the hole's": "HSE06, DD-r²SCAN, HISS and r²SCAN"}, "the_electron's_capture_is": {"inverted": "HSE06, DD-r²SCAN, HISS and r²SCAN"}, "the_hole's_capture_is": {"not inverted": "HSE06, DD-r²SCAN, HISS and r²SCAN"}, "range_of_λ_among_the_hybrids_as_percent_of_its_mean": 25}, "atoms_in_HSE06": {"orbital_that_takes_the_carrier": "By Löwdin's projections at x = 0.43 and one k-point, which can make like atoms differ, it has 63% on O5 (mostly p) and 11% on O11 (mostly p), and 5% on the half of the atoms that is furthest from the defect.", "bonds_and_near_distances_that_change_most_Å_from_+2_to_+1": ["O5–Zn1 3.124 → 2.222", "O8–Zn1 2.340 → 3.031", "O7–Zn1 2.324 → 2.920", "O12–Al4 1.875 → 1.976", "Al3–O5 1.996 → 1.898", "O1–Al3 2.020 → 2.116"], "columns": "atom | place at x = 0, in Å from the defect's middle | move to x = 1, in Å | moments at x = 0 and 1, in μB | Bader charges likewise", "nearest_atoms": ["H1 | 0.81 -0.39 0.79 | 0.26 -0.11 -0.02 | 0.00 0.00 | 0.62 0.61", "Zn1 | -0.42 0.21 -1.02 | -0.06 0.10 0.77 | 0.01 0.01 | 1.33 1.35", "O1 | 1.09 0.14 1.57 | 0.10 -0.03 -0.04 | 0.01 0.00 | -1.52 -1.52", "O2 | 0.45 -1.40 -0.55 | -0.03 0.04 -0.01 | 0.01 0.01 | -1.60 -1.59", "O3 | -2.24 0.28 -0.60 | -0.03 0.00 -0.05 | 0.02 0.01 | -1.60 -1.61", "O4 | 0.61 1.72 -0.62 | 0.04 0.00 -0.06 | 0.01 0.00 | -1.61 -1.61", "O5 | -1.22 1.50 1.71 | 0.09 -0.12 -0.14 | 0.75 0.04 | -1.04 -1.65", "O6 | -1.15 -1.22 1.74 | 0.00 -0.01 -0.01 | 0.71 0.66 | -1.07 -1.12", "Al1 | 2.06 -1.26 2.48 | 0.02 0.00 0.02 | 0.00 0.00 | 2.59 2.59", "O7 | -1.12 1.62 -2.73 | 0.00 0.04 -0.03 | 0.00 0.00 | -1.70 -1.72", "Al2 | 2.01 1.61 0.67 | 0.04 0.01 -0.03 | 0.00 0.00 | 2.59 2.59", "O8 | -1.27 -1.16 -2.72 | -0.04 -0.02 -0.04 | 0.00 0.00 | -1.70 -1.72", "O9 | 1.22 0.09 -2.73 | 0.04 -0.01 -0.04 | 0.00 0.00 | -1.71 -1.72", "Al3 | -0.39 0.17 2.95 | -0.05 0.02 -0.07 | 0.02 0.01 | 2.59 2.59", "Al4 | -0.33 3.03 2.44 | -0.05 -0.12 -0.07 | 0.01 0.00 | 2.59 2.59", "O10 | -2.01 -2.43 3.67 | 0.00 -0.01 -0.01 | 0.15 0.16 | -1.60 -1.60", "O11 | -1.84 2.90 3.68 | 0.00 0.02 0.03 | 0.12 0.00 | -1.64 -1.72", "O12 | 0.36 4.20 3.73 | -0.02 -0.02 -0.03 | 0.00 0.00 | -1.73 -1.72"]}, "curves_in_HSE06": {"columns": "x | Q in u½Å | the cell's energy in eV above its own minimum, of Zn_Al–H_i(+2) | of Zn_Al–H_i(+1). Brackets mark a point that the curve leaves out, as one charge's electrons are changing their state there or before it, and a dash one that wasn't obtained.", "points": ["-0.84 | -5.47 | 2.644 | –", "-0.66 | -4.29 | 1.441 | (2.963)", "-0.47 | -3.06 | 0.644 | 2.044", "-0.29 | -1.87 | 0.209 | 1.457", "0.00 | 0.00 | 0.000 | 0.907", "0.14 | 0.94 | 0.037 | 0.717", "0.29 | 1.87 | 0.133 | 0.549", "0.43 | 2.81 | 0.266 | 0.391", "0.57 | 3.74 | 0.420 | 0.248", "0.71 | 4.67 | 0.571 | 0.126", "0.86 | 5.61 | (0.684) | 0.036", "1.00 | 6.54 | (0.738) | 0.000", "1.29 | 8.46 | (0.992) | 0.253", "1.43 | 9.35 | (1.370) | 0.654", "1.58 | 10.32 | (2.151) | 1.473", "1.71 | 11.17 | (3.323) | 2.687"]}, "host_crystal": {"primitive_cell_Å": ["-4.7596 0.0000 0.0000", "2.3798 -4.1219 0.0000", "-2.3798 1.3740 4.3321"], "supercell_matrix": [[-2, -3, -1], [0, 2, -1], [3, 0, -1]], "nearest_image_Å": 12.7, "means_over_directions_in_r²SCAN": {"optical_permittivity": 3.1, "static_permittivity": 10.1, "mean_longitudinal_optical_phonon_meV": 108}, "masses_of_one_band_and_valley_in_HSE06": {"electron": {"density_of_states": 0.38, "harmonic_mean": 0.38}, "hole": {"density_of_states": 2.1, "harmonic_mean": 0.9}}}, "notes_on_the_results": {"notes_with_values_in_HSE06_unless_they_name_another_method": ["In Zn_Al–H_i(+2), Zn has left its site.", "In HSE06 the carrier moves to other atoms on the way to the conduction band, and the curves follow it. Its first orbital might give a lower barrier.", "In HSE06, DD-r²SCAN, HISS and r²SCAN an atom moves by over 0.6 Å, so one straight vibration describes the change only roughly.", "In DD-r²SCAN the carrier changes its orbital on the defect between the minima. The curves keep to one orbital, so barriers beyond that change are less sure.", "In r²SCAN an atom ended over 0.25 Å from its start, so the values are for another structure than HSE06's.", "In r²SCAN the level lies outside the gap, so one of the two charges would give up its carrier to a band."]}, "run_times": ["HSE06 relaxation and search for lower electronic states in our DFT code, 3 runs (191 atoms): 23 to 33 s each on one H100.", "HSE06 in our DFT code: both charges' relaxations, the points of both curves, and the searches for lower electronic states (191 atoms): 230 s on one H100.", "HSE06 relaxation of the perfect supercell, and band edges in the primitive cell, in our DFT code (190 atoms): 22 s on one H200.", "HSE06 electron–phonon couplings with the band edges in our DFT code (191 atoms): 92 s on one H100.", "DD-r²SCAN in our DFT code: both charges' relaxations, the points of both curves, and the searches for lower electronic states (191 atoms): 282 s on one H100.", "DD-r²SCAN relaxation of the perfect supercell, and band edges in the primitive cell, in our DFT code (190 atoms): 14 s on one H200.", "HISS in our DFT code: both charges' relaxations, the points of both curves, and the searches for lower electronic states (191 atoms): 297 s on one H100.", "HISS relaxation of the perfect supercell, and band edges in the primitive cell, in our DFT code (190 atoms): 28 s on one H200.", "r²SCAN in our DFT code: both charges' relaxations, the points of both curves, and the searches for lower electronic states (191 atoms): 1,208 s on 32 vCPUs (AMD EPYC 9755).", "r²SCAN relaxation of the perfect supercell, and band edges in the primitive cell, in our DFT code (190 atoms): 12 s on 32 vCPUs (AMD EPYC)."]}